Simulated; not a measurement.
{"formula": "Nb2BN", "space_group": "Cmcm", "property": "relaxed structure and formation energy", "method": {"name": "r²SCAN", "program": "dft", "known_error": "On compounds other than oxides and halides in our tests, it missed measured formation enthalpies by 0.06 eV per atom and volumes by 1.6% on average. Its competing phases and elements may have used any of our builds. Put on one zero, their energies agreed within 0.13 meV per atom in nine of ten, but about one magnetic run in fifty ended in another state."}, "notes": ["A learned potential took the relaxation's first steps, and DFT finished it. No distortion of lower symmetry was looked for, except any that an order of spins or orbitals brings, so the crystal may be unstable against one.", "The hull is built from a list of measured and predicted phases of these elements, in the same method. Most of those were relaxed by a learned potential and then loosely by DFT, which in a few left the potential's cell as it was.", "In our tests the cohesive energies of 22 transition metals missed by 0.4 eV per atom on average, and a compound carries its elements' errors in proportion.", "The states at the Fermi level are averaged over about 0.1 eV.", "A label such as Nb1 counts that element's sites, in the structure's order.", "The formation energy is relative to bcc Nb, α-rhombohedral B and N₂ molecules.", "Our list of phases has no other structure of this formula, so none was compared."], "structure": {"cell": {"a": 3.166, "b": 17.91, "c": 3.115}, "sites": [["Nb", "4c", 0, 0.073, 0.25], ["Nb", "4c", 0, 0.3187, 0.25], ["B", "4c", 0, 0.4728, 0.25], ["N", "4c", 0, 0.1944, 0.25]], "relaxed_in": "r²SCAN", "before_relaxation": {"source": "a calculated one from the Open Quantum Materials Database", "space_group": "Cmcm", "cell": {"a": 3.185, "b": 18.013, "c": 3.126}, "sites": [["Nb", "4c", 0, 0.0726, 0.25], ["Nb", "4c", 0, 0.3185, 0.25], ["B", "4c", 0, 0.4731, 0.25], ["N", "4c", 0, 0.194, 0.25]]}}, "values": {"formation_energy_eV_per_atom": -1.061, "energy_above_hull_meV_per_atom": 33, "cohesive_energy_eV_per_atom": 7.02, "band_gap_eV": 0.0, "states_at_fermi_level_per_eV_per_atom": 0.26, "unenhanced_sommerfeld_coefficient_mJ_per_K2_per_mol_of_atoms": 0.6, "density_g_per_cm3": 7.92, "volume_Å3_per_atom": 11.04, "magnetic_order": "none", "dimensions_of_bonding": 3, "is_polar": false, "nearest_neighbours_Å": {"B–B": 1.84, "Nb–N": 2.18}, "neighbours": {"Nb1": "1 N at 2.18 Å, 6 B (4 at 2.37 and 2 at 2.39 Å) and 10 Nb at 2.95 to 3.17 Å", "Nb2": "5 N at 2.23 Å, 1 B at 2.76 Å and 12 Nb at 2.95 to 3.31 Å [NbN₅B octahedron, angles 84 to 96°]", "B": "2 B at 1.84 Å (116° apart) and 7 Nb (4 at 2.37, 2 at 2.39 and 1 at 2.76 Å)", "N": "6 Nb (1 at 2.18 and 5 at 2.23 Å)"}, "lowest_mixture_of_other_formulas": [{"formula": "NbB", "space_group": "Cmcm", "share_of_atoms": 0.5, "formation_energy_eV_per_atom": -0.851, "structure_is_from": "the Materials Project"}, {"formula": "NbN", "space_group": "P-62m", "share_of_atoms": 0.5, "formation_energy_eV_per_atom": -1.338, "structure_is_by_analogy": true}], "energy_above_that_mixture_meV_per_atom": 33}, "measured": ["Measured: density 7.85 g/cm³ (orthorhombic, powder, X-ray density, nitrogen-deficient Nb2BN(1-x), X-ray diffraction)."], "notes_on_the_results": {"notes": ["Through its 1 N, Nb1 shares corners with 5 Nb (Nb–N–Nb 84 to 180°). Through its 5 N, Nb2 shares edges with 8 Nb, and corners with 9 Nb (Nb–N–Nb 84 to 180°). That count leaves out B.", "No lower state came from starting with parallel spins.", "Its electrons could fill whole bands, but these overlap the next by at least 1.59 eV."]}, "run_times": {"relaxation_and_ground_state": ["r²SCAN single point, 5 runs (8 atoms): from 5 s (336 k-points, light settings) to 13 s (336 k-points, spin-polarised, light settings) on 4 vCPUs, summing to 40 s.", "r²SCAN relaxation (8 atoms, 480 k-points, 6 steps): 19 s on 4 vCPUs (Intel Xeon Platinum 8488C).", "r²SCAN single point with band energies (8 atoms, 560 k-points, bands at 418 k-points): 30 s on 4 vCPUs (Intel Xeon Platinum 8375C).", "Together these used 5.9 vCPU-minutes."]}}